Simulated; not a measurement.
{"reaction": "Se(tBu)Cl → SeCl + tBu", "what": "Loss of tBu from (tert-butyl)chloroselenium as a radical, in the gas", "ligands": {"tBu": "tert-butyl"}, "about": "Each species is calculated as one uncharged molecule in vacuum, in its lowest form found, whatever its form in a real solid, liquid or vapour. Molecules are chosen to fill series, and some have never been made.", "series": ["Loss of tBu from M(tBu)Cl as a radical, in the gas", "Loss of X from SeClX as a radical, in the gas", "Loss of tBu from Se(tBu)Z as a radical, in the gas"], "method": {"program": "The DFT code, in Gaussian basis sets, with all electrons and scalar relativity (X2C).", "structures": "Shapes, conformers and spins were searched with the learned potential OrbMol-v2. The lowest few of each spin were then relaxed in PBE0-D3(BJ), which also gave the harmonic vibrations. That used x2c-TZVPPall on C and H, and the energies' basis on other atoms.", "energies": "Single points on those structures, each with a search for lower electronic states, in x2c-TZVPPall (quadruple zeta from K on) with added diffuse functions, and with no counterpoise correction. Open shells are unrestricted, and so is a singlet where that lowers it. Each species has the spin that is lowest in ωB97M-V, which is the main method. ωB97M(2) is a double hybrid.", "CCSD(T)": "On restricted Hartree–Fock orbitals, in x2c-TZVPPall, plus MP2's change on going to x2c-QZVPPall with added diffuse functions. Hf to Hg instead have cc-pwCVTZ-PP and cc-pwCVQZ-PP, with core potentials. The valence is correlated, with any shells just under it, and the rest is frozen. It isn't extrapolated to a complete basis.", "thermal_terms": "An ideal gas at 1 bar, of rigid rotors with PBE0-D3(BJ)'s unscaled harmonic vibrations. The entropy of modes under about 100 cm⁻¹ is damped by Grimme's formula. Only one conformer counts, so entropies and free energies of floppy molecules are rough. All the methods share these terms, and the spin–orbit shift.", "charges_and_bond_orders": "Intrinsic charges and spin populations come from the DFT code's own form of intrinsic atomic orbitals, and bond orders are Wiberg–Mayer indices in similar orbitals.", "spin_orbit_coupling": "Only degenerate radicals' first-order lowering is counted, from their PBE0 orbitals, or for a free atom from the DFT code's built-in PBE atom."}, "check_against_measurements": "On 36 measured main-group bond enthalpies (nearly all to H, halogens or alkyls, and none of them to Ga or In), ωB97M-V is off by a mean of 10 kJ/mol (3.1%), and passes the marks that were set beforehand. Its changes between like molecules are 18% off, and 40 of the 40 clear ones have the right sign. The other methods' mean errors are PBE0-D3(BJ) 4.7% on 39, r²SCAN-D4 5.4% on 39, ωB97M(2) 3.3%, CCSD(T) 3.3% on 38. Cases that the two ωB97M functionals were probably fitted to don't count for those.", "check_of_the_search": "Of 139 random reactions that were searched again, with 2.5 times the effort and other random starts, 0 of 263 species and 2 of 32 saddles came out over 4 kJ/mol lower. The largest fall in a barrier was 41 kJ/mol (13%). The reaction enthalpies moved by a mean of 0.1 kJ/mol (0.04%). That leaves out 1 whose repeat hadn't ended.", "products_less_reactants": {"enthalpy_at_298_K_kJ_per_mol": {"ωB97M-V": 246.0, "PBE0-D3(BJ)": 237.6, "r²SCAN-D4": 224.5, "ωB97M(2)": 260.7, "CCSD(T)": 258.5}, "agreement": "The 5 values agree on its sign. They span 36 kJ/mol, or 15% of ωB97M-V's.", "its_parts_kJ_per_mol": {"ωB97M-V electronic energy": 267.1, "spin–orbit shift": -10.5, "PBE0-D3(BJ) zero-point energy": -14.0, "heating to 298 K": 3.4}, "PBE0-D3(BJ)_entropy_at_298_K_J_per_mol_K": 179, "ωB97M-V_Gibbs_energy_at_1_bar_kJ_per_mol": {"298 K": 193, "500 K": 156, "700 K": 120}, "D3(BJ)_dispersion's_part_of_PBE0's_value_kJ_per_mol": 16.1}, "the_broken_bond_in_PBE0-D3(BJ)": {"ligand": "tBu", "distances_Å": {"Se–C": 1.979}, "bond_order": 0.91, "relaxed_force_constant_N_per_m": 199, "ligand's_intrinsic_charge_e": 0.02, "ligand's_Bader_charge_e": 0.04, "electronic_energy_to_part_the_unrelaxed_fragments_kJ_per_mol": 285, "their_relaxation_afterwards_kJ_per_mol": {"the rest": -2, "the ligand": -25}}, "ceilings_on_the_rate": {"method": "A rough ceiling, as no path was searched: the equilibrium constant, times the rate at which the two products would rejoin if every collision of hard spheres 5 Å across did so, and at most kT/h. A barrier to rejoining, a change of spin or the need to line up makes the real rate lower, perhaps by powers of ten. It's the forward rate alone, in the high-pressure limit, so a small molecule at a reactor's pressure can be far slower, and a surface far faster. The rates aren't checked against measurements, and an error of 10 kJ/mol changes one 8-fold at 300 °C. The methods share their entropies, whose error can be tenfold too, and isn't in the spread.", "200 °C": {"log10_of_the_rate_per_s": {"ωB97M-V": -8.0, "PBE0-D3(BJ)": -7.0, "r²SCAN-D4": -5.6, "ωB97M(2)": -9.6, "CCSD(T)": -9.3}, "spread_across_methods_in_powers_of_ten": 4.0, "in_ωB97M-V": {"set_by": "the products' parting", "ΔH_kJ_per_mol": 245, "log10_of_the_prefactor_of_exp(−ΔH/RT)_per_s": 19.1}}, "300 °C": {"log10_of_the_rate_per_s": {"ωB97M-V": -3.3, "PBE0-D3(BJ)": -2.5, "r²SCAN-D4": -1.3, "ωB97M(2)": -4.6, "CCSD(T)": -4.4}, "spread_across_methods_in_powers_of_ten": 3.3, "in_ωB97M-V": {"set_by": "the products' parting", "ΔH_kJ_per_mol": 244, "log10_of_the_prefactor_of_exp(−ΔH/RT)_per_s": 19.0}}, "400 °C": {"log10_of_the_rate_per_s": {"ωB97M-V": 0.0, "PBE0-D3(BJ)": 0.7, "r²SCAN-D4": 1.7, "ωB97M(2)": -1.1, "CCSD(T)": -0.9}, "spread_across_methods_in_powers_of_ten": 2.8, "in_ωB97M-V": {"set_by": "the products' parting", "ΔH_kJ_per_mol": 244, "log10_of_the_prefactor_of_exp(−ΔH/RT)_per_s": 18.9}}}, "species": [{"species": "Se(tBu)Cl", "name": "(tert-butyl)chloroselenium", "formula": "C4H9ClSe", "spin": "singlet", "starts_relaxed": {"by the learned potential": 24, "by DFT, until clearly higher": 1}, "in_PBE0-D3(BJ)": {"bonds_to_the_centre": [{"ligand": "tBu", "count": 1, "distances_Å": {"Se–C": 1.979}, "bond_order": 0.91, "relaxed_force_constant_N_per_m": 199, "ligand's_intrinsic_charge_e": 0.02}, {"ligand": "Cl", "count": 1, "distances_Å": {"Se–Cl": 2.164}, "bond_order": 0.92, "relaxed_force_constant_N_per_m": 253, "ligand's_intrinsic_charge_e": -0.24}], "angles_degrees": {"C–Se–Cl": [100]}, "centre's_charge_e": {"intrinsic": 0.21, "Bader": 0.34}, "dipole_moment_D": 2.73, "highest_filled_level_eV": -6.4, "orbital_gap_eV": 4.64, "zero_point_energy_kJ_per_mol": 322.7, "entropy_at_298_K_J_per_mol_K": 379, "strongest_harmonic_infrared_bands_[cm⁻¹,km/mol]": [[1185, 63], [1393, 34], [3040, 67], [3115, 36], [3142, 22]], "atoms_Å": "Se 0.000 0.000 0.000; C 2.024 -1.755 0.541; C 0.567 -1.893 0.122; C 0.441 -2.560 -1.233; C -0.249 -2.610 1.178; H 2.458 -2.753 0.645; H 2.122 -1.250 1.505; H 2.611 -1.214 -0.204; H -0.596 -2.569 -1.571; H 1.044 -2.050 -1.985; H 0.781 -3.598 -1.160; H 0.089 -3.648 1.255; H -1.308 -2.622 0.916; H -0.141 -2.137 2.154; Cl -2.067 -0.263 -0.585"}}, {"species": "SeCl", "name": "selenium monochloride", "formula": "ClSe", "spin": "doublet", "⟨S²⟩_in_ωB97M-V": 0.753, "starts_relaxed": {"by the learned potential": 8, "by DFT, until clearly higher": 1}, "in_PBE0-D3(BJ)": {"bonds_to_the_centre": [{"ligand": "Cl", "count": 1, "distances_Å": {"Se–Cl": 2.117}, "bond_order": 1.16, "relaxed_force_constant_N_per_m": 298, "ligand's_intrinsic_charge_e": -0.13}], "centre's_charge_e": {"intrinsic": 0.13, "Bader": 0.3}, "centre's_intrinsic_spin_population": 0.89, "dipole_moment_D": 0.67, "highest_filled_level_eV": -6.81, "orbital_gap_eV": 2.36, "zero_point_energy_kJ_per_mol": 2.7, "entropy_at_298_K_J_per_mol_K": 245, "strongest_harmonic_infrared_bands_[cm⁻¹,km/mol]": [[455, 21]], "atoms_Å": "Se 0.000 0.000 0.000; Cl -0.009 -1.930 0.871"}}, {"species": "tBu", "name": "tert-butyl radical", "formula": "C4H9", "smiles": "C[C](C)C", "spin": "doublet", "⟨S²⟩_in_ωB97M-V": 0.754}], "run_times": ["search over shapes, conformers and spins, with the learned potential OrbMol-v2, 3 runs (2 to 15 atoms): 9 to 48 s each on 4 vCPUs (AMD EPYC).", "PBE0-D3(BJ) relaxations and vibrations, in the DFT code (15 atoms): 110 s on 8 vCPUs (AMD EPYC).", "single points in four functionals, with PBE0's charges and bond orders, in the DFT code (15 atoms): 165 s on 8 vCPUs (AMD EPYC).", "PBE0-D3(BJ) relaxations and vibrations, in the DFT code, 2 runs (2 to 13 atoms): 38 to 42 s each on 4 vCPUs (AMD EPYC).", "single points in four functionals, with PBE0's charges and bond orders, in the DFT code, 2 runs (2 to 13 atoms): 37 to 39 s each on 4 vCPUs (AMD EPYC).", "CCSD(T) in a triple-zeta basis, and MP2 in a quadruple-zeta one, in the DFT code (15 atoms): 129 s on 16 vCPUs (AMD EPYC).", "CCSD(T) in a triple-zeta basis, and MP2 in a quadruple-zeta one, in the DFT code (2 atoms): 16 s on 4 vCPUs (AMD EPYC).", "CCSD(T) in a triple-zeta basis, and MP2 in a quadruple-zeta one, in the DFT code (13 atoms): 83 s on 8 vCPUs (AMD EPYC).", "PBE0-D3(BJ) single points of the two unrelaxed fragments, in the DFT code (2 atoms): 7 s on 4 vCPUs (AMD EPYC)."]}